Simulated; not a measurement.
{"material": "Ge/GaAs₀.₄₃₇₅P₀.₅₆₂₅ on GaAs(110)", "family": "junctions between semiconductors of different families", "design": {"substrate": "GaAs", "face": "110", "first": "Ge", "second": "GaAs0.4375P0.5625"}, "junction": "Ge/GaAs₀.₄₃₇₅P₀.₅₆₂₅ on GaAs(110)", "substrate": "GaAs", "face": "110", "method": "VASP. Each layer is strained to the substrate's lattice and relaxed in r²SCAN+rVV10. Its band edges are HSE06's, plus the shift that spin–orbit coupling gives the valence edge in r²SCAN. A superlattice of the two, relaxed in r²SCAN, lines them up. An alloy's conduction edge is the centre of its lowest unfolded valley. Its valence edge comes from the centre of its cell's three top levels, split again by the standard three-band formula, with its parents' calculated splitting under this strain and the cell's own strength of spin–orbit coupling.", "check_against_measurements": {"summary": "Against 14 measured junctions between families, the barrier for holes missed by 0.38 eV on average and by up to 0.75. Ten have germanium or its tin alloy as one side, six of them from one laboratory, and all ten steps came out too large in size. Only two join a III–V to a II–VI, and both came out about 0.2 eV too small. The other two, with silicon and copper chloride, came out 0.6 eV too small, and silicon-rich layers were left out of these rules after that was seen. Ten were measured on (001), where the offset depends on the interface's make-up, and all were calculated on (110). Barriers for electrons missed by 0.34 on average, their changes were no better than predicting none, and the gaps weren't scored.", "properties": {"barrier for holes": {"bar": "missed, with values 0.38 eV off on average against a bar of 0.34, though its error in a change is 0.17 where predicting no change has 0.49", "least_change_taken_as_resolved": "0.65 eV"}}, "failed": {"barrier for electrons": "an error in a change of 0.34 eV, against a bar of 0.17 and 0.33 for predicting no change"}}, "limits": "The atoms are at rest and the interfaces abrupt. Each layer is taken as coherent and uniform, whether or not it could be grown so. This method's gaps are mostly too small, by up to about 0.3 eV in cubic III–V compounds, 0.5 in cubic II–VI ones and 0.9 in ZnO, so it can close a narrow gap that is really open. Real interfaces between families mix and dope each other, which is left out. Against the centre of the top levels in cells of 256 atoms, in r²SCAN without spin–orbit coupling, an alloy's valence edge was mostly within 0.04 eV, but up to 0.12 too low in alloys of very unlike anions, whose highest, partly localised level lay up to 0.18 above it. The small cell also mixes the valleys, so the conduction edge can lie 0.3 eV above the cell's lowest level, and is then uncertain by about 0.1.", "definition": "A barrier is the step in energy that a carrier meets in passing from the first layer into the second, as the mean of the superlattice's two interfaces. For electrons it is the second layer's conduction edge less the first's, and for holes the first layer's valence edge less the second's.", "barriers_eV": {"HSE06": {"electrons": 0.197, "holes": 0.688}, "HSE06 with spin–orbit coupling": {"electrons": 0.197, "holes": 0.756}}, "alignment_as_calculated": "of type I, with both carriers in the first layer, though its smaller barrier is near enough to zero for the method's error to change the type", "first_layer": {"material": "Ge", "cell": "four atoms", "unstrained_a_by_Vegards_law_A": 5.65, "mean_strain_in_plane_percent": 0.02, "strain_along_growth_axis_percent": 0.04, "mean_tensile_stress_in_plane_GPa": -0.0, "mean_bond_lengths_A": {"Ge–Ge": 2.447}, "band_gap_eV": {"HSE06": 0.806, "HSE06 with spin–orbit coupling": 0.711}, "HSE06_valleys_above_conduction_edge_eV": {"L": [0.0, 0.0, -0.0, -0.0], "Γ": [0.08], "Δ": [0.24, 0.24, 0.24], "X": [0.44, 0.44, 0.44]}, "r2SCAN_splitting_of_top_two_valence_bands_eV": 0.002, "structure_before_relaxing": {"cell_A": [[3.996, 0.0, 0.0], [0.0, 5.651, 0.0], [0.0, 0.0, 3.995]], "symbols": ["Ge", "Ge", "Ge", "Ge"], "positions_A": [[0.0, 0.0, 0.999], [0.0, 1.413, 2.996], [1.998, 2.826, 2.996], [1.998, 4.238, 0.999]]}, "structure_after_relaxing": {"cell_A": [[3.996, 0.0, 0.0], [0.0, 5.651, 0.0], [0.0, 0.0, 3.997]], "symbols": ["Ge", "Ge", "Ge", "Ge"], "positions_A": [[0.0, 0.0, 0.999], [-0.0, 1.413, 2.998], [1.998, 2.826, 2.998], [1.998, 4.238, 0.999]]}}, "second_layer": {"material": "GaAs0.4375P0.5625", "cell": "one special quasirandom structure of 32 atoms", "unstrained_a_by_Vegards_law_A": 5.53, "mean_strain_in_plane_percent": 2.19, "strain_along_growth_axis_percent": -1.06, "mean_tensile_stress_in_plane_GPa": 3.9, "mean_bond_lengths_A": {"Ga–As": 2.46, "Ga–P": 2.392}, "band_gap_eV": {"HSE06": 1.691, "HSE06 with spin–orbit coupling": 1.664}, "HSE06_valleys_above_conduction_edge_eV": {"Γ": [0.0], "L": [0.03, 0.03, 0.33, 0.33], "X": [0.31, 0.31, 0.25], "Δ": [0.27, 0.27, 0.29]}, "splitting_of_top_two_valence_bands_from_its_parents_under_this_strain_eV": 0.193, "small_cells_own_highest_level_above_the_valence_edge_eV": 0.005, "structure_before_relaxing": {"cell_A": [[7.992, 0.0, 0.0], [0.0, 11.302, 0.0], [0.0, 0.0, 7.72]], "symbols": ["Ga", "As", "Ga", "As", "Ga", "P", "Ga", "P", "Ga", "As", "Ga", "As", "Ga", "P", "Ga", "As", "Ga", "P", "Ga", "P", "Ga", "P", "Ga", "P", "Ga", "As", "Ga", "As", "Ga", "P", "Ga", "P"], "positions_A": [[0.0, 0.0, 0.965], [0.0, 1.413, 2.895], [1.998, 2.826, 2.895], [1.998, 4.238, 0.965], [0.0, 0.0, 4.825], [0.0, 1.413, 6.755], [1.998, 2.826, 6.755], [1.998, 4.238, 4.825], [0.0, 5.651, 0.965], [0.0, 7.064, 2.895], [1.998, 8.476, 2.895], [1.998, 9.889, 0.965], [0.0, 5.651, 4.825], [0.0, 7.064, 6.755], [1.998, 8.476, 6.755], [1.998, 9.889, 4.825], [3.996, 0.0, 0.965], [3.996, 1.413, 2.895], [5.994, 2.826, 2.895], [5.994, 4.238, 0.965], [3.996, 0.0, 4.825], [3.996, 1.413, 6.755], [5.994, 2.826, 6.755], [5.994, 4.238, 4.825], [3.996, 5.651, 0.965], [3.996, 7.064, 2.895], [5.994, 8.476, 2.895], [5.994, 9.889, 0.965], [3.996, 5.651, 4.825], [3.996, 7.064, 6.755], [5.994, 8.476, 6.755], [5.994, 9.889, 4.825]]}, "structure_after_relaxing": {"cell_A": [[7.992, 0.0, 0.0], [0.0, 11.302, 0.0], [0.0, 0.0, 7.738]], "symbols": ["Ga", "As", "Ga", "As", "Ga", "P", "Ga", "P", "Ga", "As", "Ga", "As", "Ga", "P", "Ga", "As", "Ga", "P", "Ga", "P", "Ga", "P", "Ga", "P", "Ga", "As", "Ga", "As", "Ga", "P", "Ga", "P"], "positions_A": [[-0.001, 0.036, 0.916], [-0.013, 1.449, 2.916], [2.044, 2.827, 2.953], [2.005, 4.24, 0.948], [-0.053, -0.011, 4.885], [-0.014, 1.446, 6.754], [1.999, 2.771, 6.723], [2.006, 4.235, 4.86], [-0.054, 5.628, 0.922], [-0.016, 7.051, 2.915], [1.997, 8.465, 2.902], [2.006, 9.913, 0.943], [-0.002, 5.581, 4.88], [-0.015, 7.047, 6.755], [2.004, 8.382, 6.767], [2.004, 9.913, 4.859], [3.998, 0.077, 0.96], [4.012, 1.448, 2.918], [5.951, 2.871, 2.904], [5.986, 4.235, 0.945], [4.048, 0.028, 4.846], [4.01, 1.448, 6.756], [5.992, 2.816, 6.767], [5.986, 4.236, 4.857], [4.049, 5.637, 0.914], [4.011, 7.051, 2.915], [5.994, 8.514, 2.954], [5.986, 9.914, 0.946], [3.998, 5.591, 4.888], [4.01, 7.049, 6.755], [5.986, 8.43, 6.722], [5.986, 9.911, 4.861]]}}, "superlattice_before_relaxing": {"cell_A": [[7.992, 0.0, 0.0], [0.0, 11.302, 0.0], [0.0, 0.0, 31.463]], "symbols": ["Ge", "Ge", "Ge", "Ge", "Ge", "Ge", "Ge", "Ge", "Ge", "Ge", "Ge", "Ge", "Ge", "Ge", "Ge", "Ge", "Ge", "Ge", "Ge", "Ge", "Ge", "Ge", "Ge", "Ge", "Ge", "Ge", "Ge", "Ge", "Ge", "Ge", "Ge", "Ge", "Ge", "Ge", "Ge", "Ge", "Ge", "Ge", "Ge", "Ge", "Ge", "Ge", "Ge", "Ge", "Ge", "Ge", "Ge", "Ge", "Ge", "Ge", "Ge", "Ge", "Ge", "Ge", "Ge", "Ge", "Ge", "Ge", "Ge", "Ge", "Ge", "Ge", "Ge", "Ge", "Ga", "As", "Ga", "As", "Ga", "P", "Ga", "P", "Ga", "As", "Ga", "As", "Ga", "P", "Ga", "As", "Ga", "P", "Ga", "P", "Ga", "P", "Ga", "P", "Ga", "As", "Ga", "As", "Ga", "P", "Ga", "P", "Ga", "As", "Ga", "As", "Ga", "P", "Ga", "P", "Ga", "As", "Ga", "As", "Ga", "P", "Ga", "As", "Ga", "P", "Ga", "P", "Ga", "P", "Ga", "P", "Ga", "As", "Ga", "As", "Ga", "P", "Ga", "P"], "positions_A": [[0.0, 0.0, 0.999], [0.0, 1.413, 2.998], [1.998, 2.826, 2.998], [1.998, 4.238, 0.999], [0.0, 0.0, 4.996], [0.0, 1.413, 6.994], [1.998, 2.826, 6.994], [1.998, 4.238, 4.996], [0.0, 0.0, 8.993], [0.0, 1.413, 10.991], [1.998, 2.826, 10.991], [1.998, 4.238, 8.993], [0.0, 0.0, 12.99], [0.0, 1.413, 14.988], [1.998, 2.826, 14.988], [1.998, 4.238, 12.99], [0.0, 5.651, 0.999], [0.0, 7.064, 2.998], [1.998, 8.477, 2.998], [1.998, 9.889, 0.999], [0.0, 5.651, 4.996], [0.0, 7.064, 6.994], [1.998, 8.477, 6.994], [1.998, 9.889, 4.996], [0.0, 5.651, 8.993], [0.0, 7.064, 10.991], [1.998, 8.477, 10.991], [1.998, 9.889, 8.993], [0.0, 5.651, 12.99], [0.0, 7.064, 14.988], [1.998, 8.477, 14.988], [1.998, 9.889, 12.99], [3.996, 0.0, 0.999], [3.996, 1.413, 2.998], [5.994, 2.826, 2.998], [5.994, 4.238, 0.999], [3.996, 0.0, 4.996], [3.996, 1.413, 6.994], [5.994, 2.826, 6.994], [5.994, 4.238, 4.996], [3.996, 0.0, 8.993], [3.996, 1.413, 10.991], [5.994, 2.826, 10.991], [5.994, 4.238, 8.993], [3.996, 0.0, 12.99], [3.996, 1.413, 14.988], [5.994, 2.826, 14.988], [5.994, 4.238, 12.99], [3.996, 5.651, 0.999], [3.996, 7.064, 2.998], [5.994, 8.477, 2.998], [5.994, 9.889, 0.999], [3.996, 5.651, 4.996], [3.996, 7.064, 6.994], [5.994, 8.477, 6.994], [5.994, 9.889, 4.996], [3.996, 5.651, 8.993], [3.996, 7.064, 10.991], [5.994, 8.477, 10.991], [5.994, 9.889, 8.993], [3.996, 5.651, 12.99], [3.996, 7.064, 14.988], [5.994, 8.477, 14.988], [5.994, 9.889, 12.99], [7.991, 0.036, 16.904], [7.979, 1.449, 18.903], [2.044, 2.827, 18.941], [2.005, 4.24, 16.935], [7.939, 11.291, 20.873], [7.977, 1.446, 22.742], [1.999, 2.771, 22.71], [2.006, 4.235, 20.847], [7.937, 5.628, 16.909], [7.976, 7.051, 18.903], [1.997, 8.465, 18.89], [2.006, 9.913, 16.93], [7.99, 5.581, 20.867], [7.977, 7.047, 22.742], [2.004, 8.382, 22.755], [2.004, 9.913, 20.846], [3.998, 0.077, 16.947], [4.012, 1.448, 18.905], [5.951, 2.871, 18.891], [5.986, 4.235, 16.932], [4.048, 0.028, 20.834], [4.01, 1.448, 22.744], [5.992, 2.816, 22.754], [5.986, 4.236, 20.845], [4.049, 5.637, 16.901], [4.011, 7.051, 18.903], [5.994, 8.514, 18.941], [5.986, 9.914, 16.934], [3.998, 5.591, 20.875], [4.01, 7.049, 22.742], [5.986, 8.43, 22.71], [5.986, 9.911, 20.849], [7.991, 0.036, 24.641], [7.979, 1.449, 26.641], [2.044, 2.827, 26.678], [2.005, 4.24, 24.673], [7.939, 11.291, 28.611], [7.977, 1.446, 30.48], [1.999, 2.771, 30.448], [2.006, 4.235, 28.585], [7.937, 5.628, 24.647], [7.976, 7.051, 26.641], [1.997, 8.465, 26.628], [2.006, 9.913, 24.668], [7.99, 5.581, 28.605], [7.977, 7.047, 30.48], [2.004, 8.382, 30.493], [2.004, 9.913, 28.584], [3.998, 0.077, 24.685], [4.012, 1.448, 26.643], [5.951, 2.871, 26.629], [5.986, 4.235, 24.67], [4.048, 0.028, 28.572], [4.01, 1.448, 30.482], [5.992, 2.816, 30.492], [5.986, 4.236, 28.583], [4.049, 5.637, 24.639], [4.011, 7.051, 26.641], [5.994, 8.514, 26.679], [5.986, 9.914, 24.672], [3.998, 5.591, 28.613], [4.01, 7.049, 30.48], [5.986, 8.43, 30.448], [5.986, 9.911, 28.586]]}, "superlattice_after_relaxing": {"cell_A": [[7.992, 0.0, 0.0], [0.0, 11.302, 0.0], [0.0, 0.0, 31.463]], "symbols": ["Ge", "Ge", "Ge", "Ge", "Ge", "Ge", "Ge", "Ge", "Ge", "Ge", "Ge", "Ge", "Ge", "Ge", "Ge", "Ge", "Ge", "Ge", "Ge", "Ge", "Ge", "Ge", "Ge", "Ge", "Ge", "Ge", "Ge", "Ge", "Ge", "Ge", "Ge", "Ge", "Ge", "Ge", "Ge", "Ge", "Ge", "Ge", "Ge", "Ge", "Ge", "Ge", "Ge", "Ge", "Ge", "Ge", "Ge", "Ge", "Ge", "Ge", "Ge", "Ge", "Ge", "Ge", "Ge", "Ge", "Ge", "Ge", "Ge", "Ge", "Ge", "Ge", "Ge", "Ge", "Ga", "As", "Ga", "As", "Ga", "P", "Ga", "P", "Ga", "As", "Ga", "As", "Ga", "P", "Ga", "As", "Ga", "P", "Ga", "P", "Ga", "P", "Ga", "P", "Ga", "As", "Ga", "As", "Ga", "P", "Ga", "P", "Ga", "As", "Ga", "As", "Ga", "P", "Ga", "P", "Ga", "As", "Ga", "As", "Ga", "P", "Ga", "As", "Ga", "P", "Ga", "P", "Ga", "P", "Ga", "P", "Ga", "As", "Ga", "As", "Ga", "P", "Ga", "P"], "positions_A": [[-0.001, 0.041, 0.977], [0.002, 1.501, 2.958], [1.998, 2.923, 2.981], [1.997, 4.263, 0.94], [0.0, 0.087, 4.962], [-0.001, 1.501, 6.963], [1.998, 2.913, 6.982], [1.998, 4.322, 4.984], [-0.0, 0.088, 8.961], [0.001, 1.496, 10.961], [1.998, 2.912, 10.983], [1.998, 4.324, 8.981], [-0.003, 0.098, 12.964], [-0.005, 1.458, 14.992], [1.998, 2.858, 14.934], [1.996, 4.336, 12.977], [-0.003, 5.693, 0.983], [0.001, 7.16, 2.959], [1.998, 8.582, 2.996], [1.996, 9.908, 0.949], [-0.0, 5.737, 4.958], [-0.001, 7.148, 6.962], [1.998, 8.561, 6.989], [1.998, 9.976, 4.997], [-0.0, 5.737, 8.964], [0.001, 7.153, 10.959], [1.998, 8.568, 10.983], [1.998, 9.977, 8.983], [-0.001, 5.754, 12.96], [-0.009, 7.087, 15.005], [2.001, 8.497, 14.945], [1.996, 9.98, 12.988], [3.996, 0.038, 0.962], [3.994, 1.5, 2.948], [5.994, 2.918, 2.983], [5.995, 4.263, 0.946], [3.996, 0.088, 4.959], [3.997, 1.501, 6.964], [5.994, 2.915, 6.988], [5.993, 4.321, 4.986], [3.996, 0.089, 8.967], [3.995, 1.495, 10.973], [5.994, 2.909, 10.998], [5.993, 4.323, 8.993], [3.999, 0.094, 12.981], [4.0, 1.459, 15.012], [5.992, 2.887, 14.983], [5.995, 4.338, 12.995], [3.999, 5.688, 0.989], [3.994, 7.158, 2.961], [5.993, 8.577, 2.983], [5.996, 9.911, 0.938], [3.996, 5.737, 4.959], [3.997, 7.148, 6.962], [5.993, 8.563, 6.982], [5.993, 9.975, 4.986], [3.996, 5.738, 8.962], [3.995, 7.152, 10.956], [5.993, 8.564, 10.98], [5.993, 9.977, 8.98], [3.996, 5.748, 12.953], [4.004, 7.088, 14.989], [5.991, 8.513, 14.942], [5.995, 9.982, 12.979], [7.992, -0.011, 16.929], [7.977, 1.366, 18.947], [2.045, 2.729, 18.964], [2.006, 4.196, 16.984], [7.939, 11.209, 20.908], [7.978, 1.365, 22.773], [1.999, 2.69, 22.728], [2.006, 4.154, 20.863], [7.935, 5.576, 16.926], [7.974, 6.961, 18.943], [1.998, 8.359, 18.902], [2.007, 9.868, 16.974], [7.99, 5.499, 20.903], [7.978, 6.966, 22.772], [2.004, 8.301, 22.765], [2.004, 9.829, 20.85], [3.996, 0.033, 16.988], [4.013, 1.364, 18.961], [5.95, 2.779, 18.914], [5.984, 4.182, 16.97], [4.048, -0.058, 20.874], [4.01, 1.367, 22.774], [5.992, 2.735, 22.768], [5.987, 4.156, 20.86], [4.052, 5.591, 16.911], [4.013, 6.96, 18.941], [5.993, 8.414, 18.963], [5.986, 9.872, 16.987], [3.998, 5.507, 20.91], [4.01, 6.97, 22.771], [5.988, 8.346, 22.727], [5.987, 9.828, 20.864], [7.991, -0.043, 24.672], [7.978, 1.373, 26.669], [2.046, 2.745, 26.684], [2.005, 4.162, 24.686], [7.942, 11.198, 28.627], [7.984, 1.373, 30.488], [1.999, 2.734, 30.493], [2.007, 4.146, 28.59], [7.938, 5.549, 24.676], [7.975, 6.973, 26.67], [1.998, 8.383, 26.638], [2.005, 9.832, 24.678], [7.99, 5.486, 28.624], [7.985, 6.995, 30.475], [2.0, 8.346, 30.533], [2.006, 9.83, 28.587], [3.998, -0.008, 24.706], [4.013, 1.37, 26.657], [5.95, 2.793, 26.626], [5.986, 4.16, 24.676], [4.045, -0.063, 28.575], [4.004, 1.377, 30.472], [5.993, 2.746, 30.493], [5.985, 4.147, 28.574], [4.048, 5.559, 24.668], [4.012, 6.973, 26.671], [5.994, 8.434, 26.688], [5.987, 9.834, 24.683], [3.997, 5.5, 28.638], [4.002, 6.998, 30.49], [5.99, 8.386, 30.489], [5.985, 9.827, 28.591]]}, "run_times": ["r²SCAN+rVV10 relaxation of a strained layer in VASP, 2 runs (4 to 32 atoms): 121 to 1,389 s each on 16 vCPUs (AMD EPYC).", "r²SCAN and HSE06 levels of a strained layer in VASP, 2 runs (4 to 32 atoms): 413 to 1,416 s each on 16 vCPUs (AMD EPYC).", "r²SCAN levels of a strained layer, without and with spin–orbit coupling, in VASP, 2 runs (4 to 32 atoms): 45 to 825 s each on 16 vCPUs (AMD EPYC).", "r²SCAN relaxation of the superlattice in VASP (128 atoms): 2,198 s on 60 vCPUs (Intel Xeon)."]}